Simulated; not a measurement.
{"formula": "NiTe6O13", "space_group": "R-3", "property": "phonon spectrum", "method": {"name": "harmonic phonons by finite displacements in r²SCAN+U", "program": "The DFT code for the forces and phonopy 4.13 for the interpolation, with our own scripts for the force constants and sums", "known_error": "In our tests of r²SCAN on magnetic insulators, mostly with a U, the highest optical frequency at Γ, without any longitudinal shift, was typically 1% from the measured one and at worst 35% (17 crystals), and the entropy, which lacks the spins' part, up to 22% too low (4)."}, "notes": ["The force constants are from frozen waves at 4 distinct wavevectors, on a superlattice that is at least 17 Å across.", "The LO–TO splitting is from Born charges and ε∞ found by perturbation theory with PBEsol+U, on the crystal as relaxed in PBEsol+U, with a U of 6.2 eV on Ni, so the longitudinal modes and the highest frequency are less sure than the rest.", "The optical frequencies at Γ are without the shift of the longitudinal modes.", "The sums over the modes are given whether or not the crystal survives to each temperature, and leave out anharmonicity, thermal expansion and the spins' part.", "An instability between the calculated wavevectors could be missed, as could a weak one to a uniform strain.", "The Debye temperature is that of a Debye spectrum with the same mean frequency, and can lie far from the usual one, which rests on the sound waves.", "The dispersion's lines are in the reciprocal axes of the conventional cell, and run from Γ up to the wave that doubles the primitive cell. A point with * is interpolated, which is least sure for the lowest branches, and can make a real mode imaginary. At ζ = 0 the longitudinal modes have their shift for that direction. Only the lowest and the highest modes are listed, and … stands for the rest.", "Wavevectors q are in the reciprocal axes of the conventional cell.", "The values leave out spin–orbit coupling.", "The remaining notes are on the crystal's structure and ground state.", "In our tests on oxides of divalent Mn or Ni, the gap in r²SCAN with a U was mostly too narrow, by up to 1.8 eV.", "r²SCAN+U can choose the wrong magnetic order, or give one to a crystal that really has none."], "values": {"has_imaginary_modes": false, "highest_frequency_cm-1": 788, "optical_frequencies_at_gamma_cm-1": [54, 54, 59, 59, 74, 74, 74, 83, 83, 86, 89, 94, 94, 103, 104, 123, 123, 125, 127, 127, 144, 144, 145, 145, 149, 154, 154, 161, 169, 169, 170, 175, 176, 176, 177, 179, 179, 195, 196, 196, 201, 201, 210, 217, 222, 222, 227, 227, 235, 235, 238, 239, 243, 254, 259, 259, 268, 269, 281, 290, 291, 291, 299, 299, 312, 312, 315, 315, 316, 337, 337, 359, 360, 360, 362, 362, 370, 371, 384, 384, 405, 406, 406, 433, 433, 453, 466, 483, 483, 490, 498, 505, 505, 561, 576, 581, 581, 601, 627, 627, 639, 639, 643, 661, 661, 700, 700, 709, 709, 709, 726, 754, 764, 764, 764, 780, 780], "highest_longitudinal_frequency_at_gamma_cm-1": 783, "frequencies_at_zone_boundary_cm-1": {"q = (1/2, 0, 1/2)": [43, 43, 46, 47, 57, 60, 64, 70, 74, 77, 83, 84, 88, 95, 95, 101, 102, 107, 116, 122, 122, 130, 133, 134, 138, 146, 147, 150, 153, 153, 161, 162, 166, 167, 170, 172, 178, 179, 183, 190, 190, 195, 199, 199, 207, 208, 210, 216, 220, 223, 229, 234, 240, 242, 242, 246, 253, 258, 259, 268, 269, 272, 273, 293, 297, 304, 312, 313, 316, 321, 329, 334, 335, 348, 354, 355, 366, 367, 370, 375, 378, 385, 403, 408, 408, 428, 442, 447, 461, 462, 467, 469, 485, 505, 508, 512, 568, 570, 586, 590, 612, 621, 631, 639, 645, 645, 669, 672, 700, 704, 710, 713, 730, 732, 754, 758, 769, 776, 776, 783], "q = (0, 1/2, 1)": [43, 48, 54, 58, 58, 66, 66, 67, 69, 76, 78, 82, 90, 96, 96, 101, 101, 106, 110, 116, 124, 126, 134, 140, 144, 146, 147, 149, 150, 151, 157, 162, 165, 169, 173, 174, 176, 180, 182, 189, 190, 194, 196, 200, 205, 210, 211, 212, 216, 224, 227, 227, 234, 239, 246, 249, 252, 257, 261, 267, 268, 271, 276, 288, 298, 301, 316, 320, 321, 322, 328, 329, 343, 346, 350, 354, 362, 368, 368, 372, 382, 394, 394, 404, 407, 416, 442, 447, 456, 462, 470, 471, 484, 509, 511, 516, 569, 575, 591, 599, 601, 611, 627, 640, 643, 654, 663, 671, 696, 705, 713, 716, 730, 732, 750, 761, 768, 773, 781, 782], "q = (0, 0, 3/2)": [44, 44, 45, 45, 63, 63, 70, 70, 75, 75, 76, 77, 86, 90, 93, 98, 98, 107, 115, 115, 132, 136, 136, 138, 142, 142, 145, 145, 153, 153, 157, 168, 168, 169, 179, 180, 182, 182, 185, 185, 191, 191, 193, 198, 198, 214, 216, 216, 216, 216, 221, 222, 227, 227, 240, 242, 257, 261, 263, 263, 282, 290, 294, 294, 298, 301, 301, 313, 313, 315, 315, 319, 339, 339, 351, 351, 359, 368, 368, 374, 374, 375, 384, 410, 416, 416, 443, 443, 458, 459, 480, 480, 498, 498, 516, 516, 575, 582, 587, 587, 608, 608, 642, 642, 646, 652, 652, 666, 704, 704, 706, 713, 713, 733, 749, 768, 768, 776, 776, 788]}, "dispersion_cm-1": {"(ζ, 0, 0)": {"ζ = 0": [0, 0, 0, 54, 54, 59, 59, 74, 74, 74, 83, 86, 89, 92, 94, 96, 103, 105, 123, "…", 754, 764, 764, 764, 780, 782], "ζ = 3/4*": [34, 43, 49, 53, 60, 64, 65, 69, 72, 75, 81, 82, 88, 90, 94, "…", 764, 768, 776, 777, 786], "ζ = 3/2": [43, 48, 54, 58, 58, 66, 66, 67, 69, 76, 78, 82, 90, 96, 96, 101, "…", 761, 767, 773, 781, 782]}, "(ζ, ζ, 0)": {"ζ = 0": [0, 0, 0, 54, 54, 59, 59, 74, 74, 74, 83, 86, 89, 92, 94, 96, 103, 105, 123, "…", 754, 764, 764, 764, 780, 782], "ζ = 1/3*": [38, 45, 50, 56, 59, 61, 66, 67, 73, 76, 84, 85, 91, 95, 97, "…", 763, 767, 771, 779, 783], "ζ = 1/2": [43, 48, 54, 58, 58, 66, 66, 67, 69, 76, 78, 82, 90, 96, 96, 101, "…", 761, 767, 773, 781, 782]}, "(0, 0, ζ)": {"ζ = 0": [0, 0, 0, 54, 54, 59, 59, 74, 74, 75, 83, 83, 86, 90, 94, 94, 105, 113, 123, 123, 125, 127, 127, 144, 144, "…", 728, 754, 764, 764, 780, 780, 783], "ζ = 3/4*": [23, 23, 53, 53, 53, 62, 62, 71, 71, 73, 82, 82, 88, 91, 95, 95, 95, 111, 118, 118, 129, 129, 133, 140, "…", 730, 752, 764, 764, 779, 779, 785], "ζ = 3/2": [44, 44, 45, 45, 63, 63, 70, 70, 75, 75, 76, 77, 86, 90, 93, 98, 98, 107, 115, 115, 132, 136, 136, "…", 733, 749, 768, 768, 776, 776, 788]}}, "density_of_states": {"bin_width_cm-1": 40, "percent_of_modes": [1, 7, 8, 9, 11, 8, 8, 6, 6, 5, 3, 4, 4, 0, 3, 3, 4, 3, 3, 4]}, "mean_frequency_cm-1": 327, "mean_frequency_by_element_cm-1": {"Ni": 191, "Te": 176, "O": 407}, "debye_temperature_of_the_mean_frequency_K": 627, "widest_gap_cm-1": 45, "branch_groups": [{"branches": 96, "range_cm-1": [0, 516], "kinetic_energy_percent": {"O": 58, "Te": 36}}, {"branches": 12, "range_cm-1": [561, 678], "kinetic_energy_percent": {"O": 93}}, {"branches": 6, "range_cm-1": [696, 737], "kinetic_energy_percent": {"O": 92}}, {"branches": 6, "range_cm-1": [748, 788], "kinetic_energy_percent": {"O": 92}}], "zero_point_energy_meV_per_atom": 60.8, "vibrational_free_energy_meV_per_atom": {"50 K": 60, "100 K": 58, "200 K": 46, "298 K": 27, "600 K": -71, "1000 K": -256}, "vibrational_entropy_J_per_K_mol_atoms": {"50 K": 2.2, "100 K": 6.7, "200 K": 15.7, "298 K": 22.9, "600 K": 38.1, "1000 K": 50.3}, "isochoric_heat_capacity_J_per_K_mol_atoms": {"50 K": 4.1, "100 K": 9.5, "200 K": 16.2, "298 K": 19.7, "600 K": 23.3, "1000 K": 24.3}, "isochoric_specific_heat_at_298_K_J_per_g_K": 0.382, "mean_on_site_force_constant_N_per_m": {"Ni": 144, "Te": 391, "O": 195}, "rms_displacement_along_one_axis_at_298_K_Å": {"Ni": 0.083, "Te": 0.087, "O": 0.104}, "rms_displacement_along_one_axis_at_0_K_Å": {"Ni": 0.042, "Te": 0.035, "O": 0.061}, "rms_displacement_by_axis_at_298_K_Å": {"Ni": {"c": 0.082, "perpendicular to c": 0.084}, "Te": {"c": 0.079, "perpendicular to c": 0.09}, "O": {"c": 0.102, "perpendicular to c": 0.105}}}, "structure": {"cell": {"a": 10.181, "c": 19.047}, "sites": [["Ni", "6c", 0, 0, 0.243], ["Te", "18f", 0.0637, 0.2331, 0.9089], ["Te", "18f", 0.0829, 0.238, 0.4047], ["O", "6c", 0, 0, 0.4127], ["O", "18f", 0.0028, 0.2528, 0.5523], ["O", "18f", 0.0551, 0.1936, 0.8127], ["O", "18f", 0.0554, 0.1833, 0.0698], ["O", "18f", 0.0932, 0.8894, 0.3066]], "relaxed_in": "r²SCAN+U (U = 2.4 eV on Ni)", "starting_structure": "a measured one from the Crystallography Open Database"}, "ground_state": {"method": "r²SCAN+U", "program": "dft", "energy_above_hull_meV_per_atom": 7, "magnetic_order": "antiferromagnetic"}, "notes_on_the_results": {"notes": ["The zone's boundary is listed only where a wave doubles the cell. The softest mode there has 83% of its kinetic energy on Te and 15% on O, and moves the atoms mostly perpendicular to c. Te moves furthest.", "The forces are those of its calculated antiferromagnetic order at 0 K."]}, "run_times": {"this_property": ["r²SCAN+U single point, 184 runs (spin-polarised): from 29 s (40 atoms, 32 k-points) to 3.8 min (80 atoms, 16 k-points) on 16 vCPUs (AMD EPYC), summing to 5.9 h.", "PBEsol+U single point, 2 runs (40 atoms, spin-polarised): 17 s (3×3×3 k-mesh) and 39 s (80 k-points) on 16 vCPUs (AMD EPYC).", "PBEsol+U relaxation (40 atoms, 3×3×3 k-mesh, spin-polarised, 9 steps): 44 s on 16 vCPUs (AMD EPYC).", "PBEsol+U single point with band energies, 3 runs (40 atoms, 80 k-points, spin-polarised): from 93 s (bands at 45 k-points) to 1.8 min (bands at 53 k-points) on 16 vCPUs (AMD EPYC), summing to 5.0 min.", "PBEsol+U DFPT permittivity and Born charges with their ground state (40 atoms, 32 k-points, further k-points of its own for the field's response, spin-polarised): 3.0 min on 16 vCPUs (AMD EPYC).", "phonopy, phonon spectrum and thermal properties from given force constants (40 atoms): 8 s on 4 vCPUs (AMD EPYC).", "phonopy, phonon density of states from given force constants (40 atoms): 3 s on 4 vCPUs (AMD EPYC).", "phonopy, phonon dispersion from given force constants (40 atoms): 2 s on 4 vCPUs (AMD EPYC).", "Together these used 97 vCPU-hours."]}}